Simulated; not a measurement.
{"formula": "MnAl6", "space_group": "Cmcm", "property": "phonon-limited electrical resistivity", "method": {"name": "An attempt at harmonic phonons and their coupling to each spin's electrons by linear response in PBEsol, without spin–orbit coupling", "program": "dft", "known_error": "It leaves out magnons and disorder of the spins, and in our tests it gave 0.24 to 0.79 times the measured resistivities of seven magnets that are ordered at 300 K, and Fe's current a polarisation of 21%, against 77% measured in a film (arXiv:2412.20531)."}, "notes": ["It's in PBEsol since the DFT code's linear response in r²SCAN doesn't take magnets.", "The remaining notes are on the crystal's structure and ground state.", "r²SCAN can give a metal moments that are too large, or that the real one lacks, and can choose the wrong order."], "structure": {"cell": {"a": 7.502, "b": 6.427, "c": 8.816}, "sites": [["Mn", "4c", 0, 0.0382, 0.25], ["Al", "8e", 0.1748, 0, 0], ["Al", "8f", 0, 0.3582, 0.1001], ["Al", "8g", 0.1834, 0.711, 0.25]], "relaxed_in": "r²SCAN", "starting_structure": "a calculated one from the Materials Project"}, "values": {"resistivity_300K_microohm_cm": null}, "ground_state": {"method": "r²SCAN", "program": "dft", "energy_above_hull_meV_per_atom": 16, "magnetic_order": "antiferromagnetic"}, "notes_on_the_results": {"notes": ["No value is given. PBEsol loses its moments, so the response would be of another state than the ground state's. Either state may be the real one."]}, "run_times": {"this_property": ["PBEsol single point, 2 runs (14 atoms): 7 s (48 k-points, spin-polarised) and 16 s (500 k-points) on 4 vCPUs (AMD EPYC).", "PBEsol single point (14 atoms, 500 k-points, spin-polarised): 18 s on 16 vCPUs (AMD EPYC).", "PBEsol relaxation (14 atoms, 192 k-points, 6 steps): 6 s on 16 vCPUs (AMD EPYC).", "Together these used 7.9 vCPU-minutes."]}}